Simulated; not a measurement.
{"material": "Ho on GaN(0001)", "family": "contacts to nitride semiconductors", "design": {"semiconductor": "GaN", "face": "(0001)", "contact": "Ho"}, "name": "Ho on GaN(0001)", "semiconductor": "GaN", "semiconductor_face": "(0001)", "contact": "Ho", "contact_structure": "hcp", "contact_space_group": "P6_3/mmc", "spin": "none, so any magnetic order is left out", "terminating_element": null, "segregated_element": null, "method": "Periodic cells of alternating semiconductor and contact, each with two interfaces and its own orientation of the contact, which takes the strain. The learned potential PET-MAD chose each cell's endings and arrangement. Our DFT code then relaxed all but the semiconductor's middle in r²SCAN (PAW, 480 eV). That build's own runs of the bulk crystals set its energies and levels against tables of the crystals' lattices, energies of formation and HSE06 band edges. Those tables and the comparison with measurements were made beforehand, with older builds of our DFT code. A barrier joins r²SCAN's Fermi level to the bulk's HSE06 band edges through the electrostatic potential in that middle, with spin–orbit coupling in the valence edge. It is the named face's, and the interface energy is the mean of that face's and the opposite one's. The interface energy is against the bulk semiconductor and the strained contact, whose strain energy is r²SCAN's, at the chemical potentials given, which are in the middle of any range that is left free, and against the pure element for any added atoms. What any stress in that crystal adds to their difference is taken out. The comparison with measurements doesn't test that strain energy. The interface energy with no reservoir has each cell at the potentials that favour it least, of those that the two crystals allow. A relaxation has settled once its forces are under 0.12 eV/Å and the next step promises under 0.03 eV, or once they are under 0.35 eV/Å and two steps have gained under 0.03 eV.", "check_against_measurements": {"summary": "This method failed its comparison with measurements on such contacts. Against published electron barriers of 13 contacts on GaN and AlN, it was 1.16 eV off (root mean square), though studies of n-type and p-type layers differ by more than that among themselves. Within one study, the difference between two contacts was 1.00 eV off, which is worse than the 0.42 eV of predicting none. AlGaN₂, BN, most compounds and interface energies are unchecked. That comparison came before the search was made to favour stoichiometric faces, and a rerun of most of its cases was still worse than predicting none. The calculated gaps of GaN and AlN are 3.15 and 5.61 eV, against a measured 3.43 (Liu et al., MRS Proceedings) and 6.02 (Physical Review B 82, 075208, 2010). So these values are this method's, and aren't known to be a real contact's.", "properties": {}}, "notes": ["on this polar face the barrier is rough, as the potential's slope in the semiconductor's middle is followed in a straight line to the face", "the 4f electrons of Ho are held in the core, as for a trivalent atom", "every interface is clean and at 0 K; the search lets the outer 3 to 4 Å of each crystal mix, which for a reactive metal can take up most or all of the contact, as that may be only 11 Å thick", "the search is short and can miss the lowest arrangement, and the barriers have no image lowering or band bending", "the k-mesh is shifted to leave out the zone's centre, so states at a band's very edge aren't sampled; a negative barrier means that the Fermi level lies in the band, and its size is rough", "VASP supplied the band edges' small steps from the k-mesh to the true extrema, and the spin–orbit shift", "the learned potential was given Y in place of Ho", "in choosing the cells, any more or less N than a stoichiometric face has was priced at whichever end of the semiconductor's range of chemical potentials favours it least", "the search could add or remove outer atoms, so the element that meets the contact needn't be the one that usually ends this face"], "caution": "Some of these results are doubtful; see the notes after them.", "electron_barrier_eV": 0.92, "hole_barrier_eV": 2.24, "hse06_band_gap_eV": 3.15, "interface_energy_J_per_m2": -2.5, "interface_energy_with_no_reservoir_J_per_m2": -1.76, "values_are": "means over the cells", "cells_without_a_result": 0, "barrier_standard_error_eV": 0.27, "barrier_standard_error_is": "from the 0.27 eV by which such a contact's cells usually scatter", "chemical_potentials_against_the_elements_eV": {"Ga": -0.65, "N": -0.65, "Ho": 0.0}, "cells": [{"contact_face": "(0001)", "contact_strains_percent": [2.1, 2.1], "area_angstrom2": 35.2, "formula": "Ga32Ho14N37", "electron_barrier_eV": 0.92, "hole_barrier_eV": 2.24, "interface_energy_J_per_m2": -2.5, "rough_electron_barrier_at_the_opposite_face_eV": 0.2, "depth_of_the_deepest_atom_whose_bonding_differs_from_the_bulks_angstrom": 5.2, "k_mesh": [6, 6, 1], "largest_force_eV_per_angstrom": 0.082, "relaxation_settled": true, "thickest_mixed_layer_angstrom": 3.6, "contact_atoms": 14, "contact_atoms_over_3.6_angstrom_from_the_semiconductors": 2, "structure_from_the_learned_potential": {"lattice_angstrom": [[6.377, 0.0, 0.0], [-3.188, 5.523, 0.0], [2.86, 0.177, 35.082]], "species": ["N", "Ho", "Ho", "Ho", "N", "Ho", "Ho", "N", "N", "N", "N", "Ga", "Ga", "Ga", "Ga", "N", "N", "N", "N", "Ga", "Ga", "Ga", "Ga", "N", "N", "N", "N", "Ga", "Ga", "Ga", "Ga", "N", "N", "N", "N", "Ga", "Ga", "Ga", "Ga", "N", "N", "N", "N", "Ga", "Ga", "Ga", "Ga", "N", "N", "N", "N", "Ga", "Ga", "Ga", "Ga", "N", "N", "N", "N", "Ga", "Ga", "Ga", "Ga", "Ga", "Ga", "Ga", "N", "Ga", "N", "N", "N", "Ho", "Ho", "Ho", "N", "N", "N", "Ho", "Ho", "Ho", "Ho", "Ho", "Ho"], "cartesian_positions_angstrom": [[0.838, 5.165, -15.943], [-1.276, 5.284, -15.515], [1.829, 3.25, -15.467], [4.854, 1.367, -14.977], [2.925, 1.912, -13.917], [3.401, 3.543, -12.362], [1.7, 0.913, -12.313], [1.651, 2.746, -10.867], [-3.143, 5.488, -10.825], [3.135, 0.032, -10.725], [4.75, 2.786, -10.711], [1.553, 4.638, -10.142], [-0.045, 1.859, -10.107], [-1.553, 4.588, -9.942], [3.233, 1.817, -9.94], [1.593, 4.603, -8.173], [0.005, 1.843, -8.159], [-1.59, 4.601, -8.051], [3.192, 1.842, -8.052], [6.363, 0.005, -7.468], [1.584, 2.776, -7.466], [0.018, 5.514, -7.432], [-1.577, 2.756, -7.428], [-0.005, 0.003, -5.526], [4.789, 2.758, -5.504], [0.006, 5.52, -5.505], [1.59, 2.765, -5.526], [1.598, 4.602, -4.856], [3.187, 1.843, -4.863], [-1.596, 4.605, -4.863], [0.005, 1.84, -4.857], [1.594, 4.602, -2.917], [3.188, 1.841, -2.917], [-1.594, 4.602, -2.917], [0.0, 1.841, -2.917], [0.0, 0.0, -2.277], [4.783, 2.761, -2.277], [0.0, 5.522, -2.277], [1.594, 2.761, -2.277], [0.0, 0.0, -0.32], [4.783, 2.761, -0.32], [0.0, 5.522, -0.32], [1.594, 2.761, -0.32], [1.594, 4.602, 0.32], [3.188, 1.841, 0.32], [-1.594, 4.602, 0.32], [0.0, 1.841, 0.32], [1.594, 4.602, 2.277], [3.188, 1.841, 2.277], [-1.594, 4.602, 2.277], [0.0, 1.841, 2.277], [0.0, 0.0, 2.917], [4.783, 2.761, 2.917], [0.0, 5.522, 2.917], [1.594, 2.761, 2.917], [0.014, -0.026, 4.87], [4.773, 2.775, 4.866], [0.008, 5.539, 4.9], [1.578, 2.755, 4.896], [1.598, 4.591, 5.516], [3.181, 1.868, 5.532], [-1.57, 4.608, 5.544], [-0.01, 1.83, 5.526], [2.481, 3.345, 8.522], [-0.125, 5.498, 8.008], [0.031, 0.495, 7.776], [1.646, 4.742, 7.454], [-1.162, 2.698, 7.8], [3.325, 1.909, 7.494], [-0.442, 5.373, 9.887], [-0.514, 1.672, 9.578], [0.406, 3.5, 10.745], [3.853, 1.589, 10.722], [-2.527, 5.521, 10.722], [1.591, 1.677, 12.31], [-1.533, 3.508, 12.306], [1.646, 5.413, 12.347], [2.685, 3.527, 13.352], [-0.475, 5.384, 13.455], [-0.498, 1.703, 13.494], [-2.594, 5.452, 16.906], [3.727, 1.714, 16.612], [0.558, 3.531, 16.663]]}, "structure_relaxed_in_r2scan": {"lattice_angstrom": [[6.377, 0.0, 0.0], [-3.188, 5.523, 0.0], [2.88, 0.432, 34.859]], "species": ["N", "Ho", "Ho", "Ho", "N", "Ho", "Ho", "N", "N", "N", "N", "Ga", "Ga", "Ga", "Ga", "N", "N", "N", "N", "Ga", "Ga", "Ga", "Ga", "N", "N", "N", "N", "Ga", "Ga", "Ga", "Ga", "N", "N", "N", "N", "Ga", "Ga", "Ga", "Ga", "N", "N", "N", "N", "Ga", "Ga", "Ga", "Ga", "N", "N", "N", "N", "Ga", "Ga", "Ga", "Ga", "N", "N", "N", "N", "Ga", "Ga", "Ga", "Ga", "Ga", "Ga", "Ga", "N", "Ga", "N", "N", "N", "Ho", "Ho", "Ho", "N", "N", "N", "Ho", "Ho", "Ho", "Ho", "Ho", "Ho"], "cartesian_positions_angstrom": [[0.719, 5.08, -15.929], [-1.413, 5.143, -15.608], [1.748, 3.157, -15.434], [4.759, 1.293, -14.968], [2.929, 1.998, -13.853], [3.429, 3.575, -12.394], [1.735, 0.91, -12.368], [1.677, 2.743, -10.845], [-3.12, 5.5, -10.784], [3.143, 0.042, -10.708], [4.757, 2.805, -10.689], [1.565, 4.644, -10.169], [-0.03, 1.872, -10.139], [-1.549, 4.604, -9.943], [3.24, 1.83, -9.957], [1.598, 4.611, -8.163], [0.01, 1.852, -8.153], [-1.584, 4.61, -8.031], [3.197, 1.851, -8.044], [6.367, 0.015, -7.481], [1.588, 2.782, -7.478], [0.024, 5.522, -7.442], [-1.571, 2.762, -7.441], [-0.005, 0.009, -5.521], [4.789, 2.764, -5.498], [0.007, 5.527, -5.498], [1.591, 2.771, -5.52], [1.598, 4.607, -4.863], [3.187, 1.848, -4.87], [-1.596, 4.61, -4.872], [0.004, 1.845, -4.864], [1.594, 4.602, -2.917], [3.188, 1.841, -2.917], [-1.594, 4.602, -2.917], [0.0, 1.841, -2.917], [0.0, 0.0, -2.277], [4.783, 2.761, -2.277], [0.0, 5.522, -2.277], [1.594, 2.761, -2.277], [0.0, 0.0, -0.32], [4.783, 2.761, -0.32], [0.0, 5.522, -0.32], [1.594, 2.761, -0.32], [1.594, 4.602, 0.32], [3.188, 1.841, 0.32], [-1.594, 4.602, 0.32], [0.0, 1.841, 0.32], [1.594, 4.602, 2.277], [3.188, 1.841, 2.277], [-1.594, 4.602, 2.277], [0.0, 1.841, 2.277], [0.0, 0.0, 2.917], [4.783, 2.761, 2.917], [0.0, 5.522, 2.917], [1.594, 2.761, 2.917], [0.026, -0.034, 4.861], [4.786, 2.768, 4.856], [0.026, 5.554, 4.862], [1.573, 2.748, 4.888], [1.598, 4.59, 5.519], [3.184, 1.876, 5.549], [-1.539, 4.608, 5.522], [-0.004, 1.816, 5.583], [2.531, 3.446, 8.479], [-0.251, 5.464, 7.924], [0.006, 0.46, 7.826], [1.58, 4.779, 7.434], [-1.202, 2.722, 7.816], [3.312, 1.919, 7.513], [-0.492, 5.358, 9.834], [-0.542, 1.661, 9.506], [0.322, 3.478, 10.611], [3.806, 1.56, 10.55], [-2.57, 5.508, 10.625], [1.544, 1.66, 12.198], [-1.564, 3.496, 12.181], [1.615, 5.4, 12.22], [2.633, 3.509, 13.183], [-0.504, 5.388, 13.296], [-0.562, 1.704, 13.349], [-2.583, 5.599, 16.741], [3.772, 1.904, 16.408], [0.574, 3.697, 16.478]]}}], "notes_on_the_results": {"notes": ["in cell 1 the two interfaces together hold much more N than the semiconductor's formula gives, as the search could add and remove atoms; a real contact with less N to draw on could have another barrier", "a thin film of so reactive a metal may not keep the strain whose energy is taken out of the interface energy, and that strain energy is worth about 0.03 J/m², or 1% of the interface energy", "in its cell the two crystals have mixed, so the interface isn't abrupt: the barrier there is that of the mixed layer found, and not of the contact's own crystal and face, and the interface energy includes the heat of that reaction, as far as this thin cell and short search let it go", "the search could add or remove atoms at the chemical potentials given, as if from a reservoir, and the interface energy includes what that gained; had the two crystals been their only source, with pure elements left over, the same cells would give −1.76 J/m², or less if those elements reacted in turn", "the bulk lattices, and any relaxation that isn't's, with its printed forces, are from older builds, which hold a lanthanide's 4f shell in the core by other PAW files: pslibrary's, with an added f projector"]}, "run_times": ["structure search with the learned potential PET-MAD (83 atoms): 350 s on 16 vCPUs (Intel Xeon).", "r²SCAN relaxation in our DFT code (83 atoms): 60 s on 16 vCPUs (AMD EPYC).", "r²SCAN single point of a contact's cell in our DFT code (83 atoms): 92 s on 16 vCPUs (AMD EPYC).", "r²SCAN single point of the bulk semiconductor in our DFT code (4 atoms): 3 s on 16 vCPUs (AMD EPYC).", "r²SCAN single points of the bulk references in our DFT code, 2 runs (2 to 4 atoms): 4 to 9 s each on 8 vCPUs (AMD EPYC, Intel Xeon).", "r²SCAN single points of the bulk references in our DFT code, 2 runs (2 to 4 atoms): 5 to 7 s each on 16 vCPUs (AMD EPYC).", "r²SCAN relaxation of the bulk contact, strained and unstrained, in our DFT code (2 atoms): 26 s on 4 vCPUs (Intel Xeon)."]}